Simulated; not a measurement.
{"formula": "AgAu3Sn2", "space_group": "Cmcm", "property": "plasma frequency and Fermi velocity", "method": {"name": "r²SCAN", "program": "The DFT code and BoltzTraP2 26.3.1", "known_error": "In our tests on 28 metals, its plasma frequencies missed the measured ones by 13% in the median and were mostly too high, most of all in the magnets Fe and FeSn, at 1.7 and 2.6 times the measured."}, "notes": ["BoltzTraP2 interpolated the bands from 930 irreducible k-points. The sums over the Fermi surface are at 300 K, without spin–orbit coupling. The plasma frequency is Drude's, unscreened. All electrons are taken to have one mean free path λ, which isn't calculated. Correlations that make electrons heavier are left out."], "structure": {"cell": {"a": 13.037, "b": 7.216, "c": 5.617}, "sites": [["Ag", "4c", 0, 0.3552, 0.25], ["Au", "4a", 0, 0, 0], ["Au", "8e", 0.3286, 0, 0], ["Sn", "8g", 0.1618, 0.8342, 0.25]], "relaxed_in": "r²SCAN", "starting_structure": "a calculated one from the Alexandria database"}, "values": {"plasma_frequency_eV": 5.65, "rms_fermi_velocity_1e5_m_per_s": 8.86, "resistivity_times_mean_free_path_1e-16_ohm_m2": 14.7, "lowest_plasma_frequency_eV": 5.31, "highest_plasma_frequency_eV": 5.96, "resistivity_times_mean_free_path_along_best_axis_1e-16_ohm_m2": 12.6, "resistivity_times_mean_free_path_along_worst_axis_1e-16_ohm_m2": 16.7}, "ground_state": {"method": "r²SCAN", "program": "dft", "energy_above_hull_meV_per_atom": 51, "magnetic_order": "none"}, "notes_on_the_results": {"notes": ["The plasma frequency is 5.96 eV along c, 5.66 along b and 5.31 along a, with a root mean square of 5.65. On their own k-mesh, these sums have 0.34 states per eV and atom at the Fermi level.", "The resistivity times λ is 12.6 × 10⁻¹⁶ Ω m² along c, 15.3 along b and 16.7 along a, with a harmonic mean of 14.7."]}, "run_times": {"this_property": ["r²SCAN single point with band energies, 8 runs (12 atoms, 160 k-points): from 6 s (bands at 60 k-points) to 89 s (bands at 320 k-points) on 16 vCPUs, summing to 4.6 min.", "BoltzTraP2, band interpolation and Boltzmann transport, 4 runs (12 atoms): from 13 s (6 bands, 381 irreducible k-points) to 35 s (6 bands, 930 irreducible k-points) on 4 vCPUs, summing to 86 s.", "Together these used 79 vCPU-minutes."]}}